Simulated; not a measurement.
{"formula": "Ba7Cr(BO3)6", "space_group": "P-1", "property": "lattice thermal conductivity", "of": {"temperature_K": 300}, "method": {"name": "the phonons' Boltzmann equation with three-phonon, four-phonon and isotope scattering but none by spins, and wave-like tunnelling between branches, on forces from r²SCAN+U", "program": "The DFT code, phono3py 4.13 and FourPhonon 1.3, with our own scripts for the force constants", "known_error": "In our test of r²SCAN near 300 K on 44 crystals that are bonded in three dimensions, it lay typically 13% above single crystals' measured values and 50% above polycrystals', and one in ten was off by a factor of 2. None of those was a metal or a magnet, or held hydrogen."}, "notes": ["The crystal is taken as perfectly ordered, and any mixing of its elements on one kind of site, as in a solid solution, would usually lower the conductivity, and greatly if their masses differ widely.", "The conductivity is a mean over directions, for the perfect lattice as it is at 0 K, whether or not that survives to this temperature.", "The force constants were fitted to the forces in 142 randomly displaced supercells, with Born charges found by perturbation theory with PBEsol+U, on the crystal as relaxed in that, with a U of 2.8 eV on Cr.", "The forces are those of the ferromagnetic state that was calculated, at 0 K. Heat that the spins carry is left out, and so is their scattering of phonons. That scattering would lower the lattice's part, above all where the spins are disordered. In our test at 300 K, MnF₂, MnO and MnTe, and NiO and Fe₂O₃ with a U, came out at 0.7 to 1.4 times their measured conductivities, but Cr₂O₃ at 3.4 times.", "The strongest bonds set the cubic forces' share, which says little of a loosely held atom.", "The carriers' medians are weighted by the heat that each mode carries, and that of the free path needn't be the product of the other two. These medians follow whichever modes still carry the heat, so more scattering can raise them.", "Branches are counted from the lowest at each wavevector.", "The phonons' mesh has 125 wavevectors, and a listed mode's share of the heat is that of all its equivalent wavevectors together. The modes nearest Γ also stand for the longer waves that the mesh misses, so their shares, and those of the lowest frequencies, depend on the mesh.", "Tunnelling between branches is in the conductivity, and is left out of the shares of the heat and of the medians.", "An element's sites are numbered in the order in which the structure lists them.", "The heat capacity and the diffusivity too are the vibrations' alone.", "Wavevectors q are in the reciprocal axes of the conventional cell.", "The remaining notes are on the crystal's structure and ground state.", "The crystal's structure is within 0.1 Å of space group R-3.", "r²SCAN+U can choose the wrong magnetic order, or give one to a crystal that really has none.", "With a U, an order of the d orbitals can distort a crystal far more than it really does."], "caution": "The crystal's structure or ground state is in some doubt; see the notes after the results.", "values": {"conductivity_W_per_m_K": 1.1, "conductivity_by_axis_W_per_m_K": {"a": 1.1, "b": 1.1, "c": 1.2}, "isotopically_pure_conductivity_W_per_m_K": 1.2, "conductivity_in_100_nm_grains_W_per_m_K": 1.0, "conductivity_by_axis_within_one_100_nm_grain_W_per_m_K": {"a": 0.96, "b": 0.99, "c": 1.0}, "frequency_below_which_heat_is_carried_in_100_nm_grains_cm-1": {"50%": 43, "90%": 151}, "percent_of_heat_by_the_lowest_three_branches_in_100_nm_grains": 65, "lattice_thermal_diffusivity_mm2_per_s": 0.58, "isochoric_heat_capacity_MJ_per_m3_K": 1.98, "heat_carriers": {"median_free_path_nm": 19, "median_speed_km_per_s": 2.0, "median_lifetime_ps": 7.5, "percent_of_heat_capacity_that_carries_half_the_heat": 0.52}, "frequency_below_which_heat_is_carried_cm-1": {"50%": 42, "90%": 126}, "percent_of_heat_by_frequency_cm-1": {"0 to 50": 71, "50 to 100": 16, "100 to 150": 5, "150 to 200": 2, "200 to 250": 1, "250 to 300": 2, "over 300": 3}, "percent_of_heat_by_branch": {"1": 22, "2": 30, "3": 20, "4": 3, "5": 1, "6": 1, "7 to 96": 23}, "modes_that_carry_the_most_heat": [{"branch": 2, "at": "q = (0, 0, 1/5)", "equivalent_wavevectors": 2, "frequency_cm-1": 24, "speed_km_per_s": 2.3, "lifetime_ps": 24, "percent_of_heat": 3.9}, {"branch": 3, "at": "q = (0, 0, 1/5)", "equivalent_wavevectors": 2, "frequency_cm-1": 43, "speed_km_per_s": 3.8, "lifetime_ps": 8.1, "percent_of_heat": 3.5}, {"branch": 3, "at": "q = (1/5, 0, 0)", "equivalent_wavevectors": 2, "frequency_cm-1": 43, "speed_km_per_s": 3.8, "lifetime_ps": 7.7, "percent_of_heat": 3.3}, {"branch": 3, "at": "q = (1/5, 0, −1/5)", "equivalent_wavevectors": 2, "frequency_cm-1": 45, "speed_km_per_s": 3.6, "lifetime_ps": 8.2, "percent_of_heat": 3.3}, {"branch": 3, "at": "q = (1/5, −1/5, 0)", "equivalent_wavevectors": 2, "frequency_cm-1": 44, "speed_km_per_s": 3.6, "lifetime_ps": 7.9, "percent_of_heat": 3.3}, {"branch": 3, "at": "q = (0, 1/5, 0)", "equivalent_wavevectors": 2, "frequency_cm-1": 42, "speed_km_per_s": 3.6, "lifetime_ps": 7.7, "percent_of_heat": 3.0}, {"branch": 2, "at": "q = (1/5, 0, −1/5)", "equivalent_wavevectors": 2, "frequency_cm-1": 26, "speed_km_per_s": 2.2, "lifetime_ps": 20, "percent_of_heat": 3.0}, {"branch": 2, "at": "q = (0, 1/5, −1/5)", "equivalent_wavevectors": 2, "frequency_cm-1": 26, "speed_km_per_s": 2.3, "lifetime_ps": 18, "percent_of_heat": 2.9}], "heat_capacity_weighted_anharmonic_linewidth_percent_of_frequency": 3.4, "cubic_forces_at_classical_thermal_displacements_percent_of_harmonic": 15, "four_phonon_percent_of_heat_carrying_phonons_scattering": 10, "tunnelling_percent_of_conductivity": 28}, "structure": {"cell": {"a": 8.132, "b": 8.139, "c": 8.207, "alpha": 106.04, "beta": 105.63, "gamma": 105.66}, "sites": [["Ba", "1a", 0, 0, 0], ["Ba", "2i", 0.1707, 0.6593, 0.2667], ["Ba", "2i", 0.2681, 0.172, 0.6627], ["Ba", "2i", 0.3399, 0.729, 0.8281], ["Cr", "1h", 0.5, 0.5, 0.5], ["B", "2i", 0.0664, 0.314, 0.3851], ["B", "2i", 0.3138, 0.3842, 0.0657], ["B", "2i", 0.3817, 0.067, 0.3129], ["O", "2i", 0.002, 0.3106, 0.2119], ["O", "2i", 0.0432, 0.7774, 0.5426], ["O", "2i", 0.2077, 0.0022, 0.3106], ["O", "2i", 0.218, 0.4535, 0.9551], ["O", "2i", 0.2526, 0.4248, 0.4998], ["O", "2i", 0.3105, 0.2086, 0.0009], ["O", "2i", 0.4255, 0.5005, 0.2481], ["O", "2i", 0.4562, 0.96, 0.2212], ["O", "2i", 0.4928, 0.2533, 0.4274]], "relaxed_in": "r²SCAN+U (U = 1 eV on Cr)", "starting_structure": "a guess, made by putting other elements into another crystal's structure, and relaxing or resizing it with learned potentials"}, "ground_state": {"method": "r²SCAN+U", "program": "dft", "energy_above_hull_meV_per_atom": 19, "magnetic_order": "ferromagnetic", "kind_of_order_is_decided_in_this_method": false}, "notes_on_the_results": {"notes": ["The conductivity would be 8% higher without four-phonon scattering, and unchanged in the relaxation-time approximation.", "Our own correction for the longest sound waves, which phono3py's mesh samples poorly, gives 16% of the conductivity.", "The grains' walls are taken to scatter every phonon. The conductivity in grains includes 0.32 W/(m K) of tunnelling, which was calculated again with the walls' scattering added to the modes' widths. The values by axis within one grain include tunnelling.", "Tunnelling isn't calculated again for the mean values without four-phonon scattering and with one isotope of each element, but is held at 0.32 W/(m K).", "By the fitted force constants, the lowest optical mode at Γ is 61 cm⁻¹, with 89% of its kinetic energy on Ba (46% on Ba2 and 22% on Ba4); and the lowest mode of the waves that double the cell, at q = (0, 1/2, 0), is 41 cm⁻¹, with 78% of its kinetic energy on Ba (43% on Ba2 and 23% on Ba4) and 15% on O. A mode can be low because its atoms are heavy, so these shares needn't show which atom is held most loosely.", "A separate calculation of its harmonic spectrum, by frozen waves, found no imaginary mode at its own wavevectors.", "The remaining notes are on the crystal's structure and ground state.", "The crystal's relaxation began in space group R-3 with 32 atoms in the primitive cell, and didn't keep that symmetry.", "The magnetic order is undecided, since the lowest states are too close to rank with confidence. The spins lie 8.1 Å or more apart and hardly couple, so they would be paramagnetic at all but the lowest temperatures.", "In our tests on oxides of tetravalent or pentavalent Cr, so narrow a gap in r²SCAN with a U was typically a quarter of HSE06's. So it may be several times too narrow, though the only one that we could set against measurement was too wide."]}, "run_times": {"this_property": ["Drawing of randomly displaced supercells: 7 s on 4 vCPUs (AMD EPYC).", "r²SCAN+U single point, 146 runs (spin-polarised): from 22 s (96 atoms, 4 k-points) to 20 min (128 atoms, 2×2×2 k-mesh) on 16 vCPUs, summing to 7.1 h.", "PBEsol+U single point, 6 runs (32 atoms, spin-polarised): from 20 s to 36 s (both of those: 3×3×3 k-mesh) on 16 vCPUs, summing to 2.7 min.", "PBEsol+U search for the lowest filling of the orbitals (32 atoms, 8 k-points, spin-polarised, light settings): 7.2 min on 4 vCPUs (Intel Xeon).", "PBEsol+U relaxation, 2 runs (32 atoms, spin-polarised): 44 s (48 k-points, 10 steps) and 69 s (96 k-points, 2 steps) on 16 vCPUs.", "PBEsol+U single point with band energies, 2 runs (32 atoms, 96 k-points, spin-polarised): 93 s (bands at 98 k-points) and 2.8 min (bands at 199 k-points) on 16 vCPUs (Intel Xeon).", "PBEsol+U DFPT permittivity and Born charges with their ground state (32 atoms, 96 k-points, further k-points of its own for the field's response, spin-polarised): 15 min on 16 vCPUs (Intel Xeon).", "phono3py and FourPhonon, phonon Boltzmann transport with three-phonon scattering and randomly sampled four-phonon processes, after a fit of force constants to given forces (32 atoms, 125 three-phonon q-points): 30 min on 32 vCPUs (AMD EPYC).", "Together these used 137 vCPU-hours."]}}